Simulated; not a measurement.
{"formula": "LiCaGdS3", "space_group": "C2/m", "property": "Bader charges", "method": {"name": "r²SCAN, with Bader's analysis of the density", "program": "our DFT code", "known_error": "In our tests on over 100 crystals, our DFT code's and VASP's mean charges of an element differed by 0.01 e in the median, and by about 0.3 e at most, in perchlorates, where our DFT code's match a calculation with all the electrons."}, "notes": ["Sites are numbered by element in the order of the structure's list, and are given only where an element's atoms differ by 0.05 e or more.", "A Bader charge is not an oxidation state: in a salt it's usually smaller, and in an alloy it also counts how the atoms share the space.", "Our own script averages the atoms' charges, and gives any maximum of the density on a bond between two like atoms of a non-metal or metalloid to those atoms.", "The remaining notes are on the crystal's structure and ground state.", "The gap in r²SCAN is typically 20 to 30% too narrow, by our tests.", "r²SCAN can choose the wrong magnetic order, or give one to a crystal that really has none."], "values": {"mean_charges_e": {"Li": 0.89, "Ca": 1.55, "Gd": 1.91, "S": -1.45}, "charges_of_unlike_sites_e": {"S1": -1.55, "S2": -1.53, "S3": -1.41, "S4": -1.4}, "mean_basin_volumes_Å3": {"Li": 3.7, "Ca": 14.0, "Gd": 16.2, "S": 31.8}}, "structure": {"cell": {"a": 16.925, "b": 3.893, "c": 8.114, "beta": 104.29}, "sites": [["Li", "4i", -0.0017, 0, 0.6998], ["Ca", "4i", 0.3701, 0, 0.9355], ["Gd", "4i", 0.3338, 0, 0.4044], ["S", "2a", 0, 0, 0], ["S", "2d", 0, 0.5, 0.5], ["S", "4i", 0.166, 0, 0.3505], ["S", "4i", 0.1761, 0, 0.8325]], "relaxed_in": "r²SCAN", "starting_structure": "a calculated one from the Open Quantum Materials Database"}, "ground_state": {"method": "r²SCAN", "program": "our DFT code", "energy_above_hull_meV_per_atom": 40, "magnetic_order": "antiferromagnetic"}, "run_times": {"this_property": ["Our DFT code, r²SCAN single point with Bader charges (12 atoms, 160 k-points, spin-polarised): 42 s on 16 vCPUs (Intel Xeon)."]}}